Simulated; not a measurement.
{"formula": "FeH10C8O12", "space_group": "P-1", "property": "electric field gradients and quadrupole couplings", "method": {"name": "r²SCAN+U+rVV10 (U = 2.5 eV on Fe)", "program": "dft", "known_error": "In our tests on 74 crystals, none a known magnet or with a U, 83 quadrupole couplings lay typically 10% from the measured ones, but small ones can be far off, and in four salts with nearly degenerate d orbitals Fe's Mössbauer splittings were mostly 1.6 to 3 times too large."}, "notes": ["The gradients are for atoms at rest. Vzz is the tensor's principal value of largest size. A coupling is the size of eQVzz/h, for the isotope's tabulated quadrupole moment Q (Stone, IAEA, INDC(NDS)-0833, 2021). A site's number counts its element's sites in the structure's order.", "The gradients are those of the magnetic state, whose order, uneven filling of the orbitals or slight distortion can give a site a gradient or an asymmetry that the structure's symmetry forbids. Where it makes a site's atoms differ, the largest is given. An NQR line leaves out the hyperfine field of that order, which would split it.", "Our tests had no ²H. Where water or a CH₃, NH₃ or NH₄ group turns, a measured coupling is an average, and can be far smaller.", "The remaining notes are on the crystal's structure and ground state.", "In our tests on oxides, the gap in r²SCAN with a U missed measured ones by 0.5 eV on average, and was about as often too wide as too narrow.", "r²SCAN+U+rVV10 can choose the wrong magnetic order, or give one to a crystal that really has none."], "caution": "Some of these results are doubtful; see the notes after them.", "values": {"sites": {"Fe": {"Vzz_1e21_V_per_m2": 16.4, "asymmetry": 0.22}, "H1": {"Vzz_1e21_V_per_m2": 0.36, "asymmetry": 0.93, "isotope": "2H", "quadrupole_coupling_size_MHz": 0.025, "highest_NQR_line_MHz": 0.025}, "H2": {"Vzz_1e21_V_per_m2": -0.33, "asymmetry": 0.97, "isotope": "2H", "quadrupole_coupling_size_MHz": 0.023, "highest_NQR_line_MHz": 0.023}, "H3": {"Vzz_1e21_V_per_m2": 3.42, "asymmetry": 0.09, "isotope": "2H", "quadrupole_coupling_size_MHz": 0.236, "highest_NQR_line_MHz": 0.183}, "H4": {"Vzz_1e21_V_per_m2": 2.86, "asymmetry": 0.13, "isotope": "2H", "quadrupole_coupling_size_MHz": 0.198, "highest_NQR_line_MHz": 0.155}, "H5": {"Vzz_1e21_V_per_m2": 3.43, "asymmetry": 0.12, "isotope": "2H", "quadrupole_coupling_size_MHz": 0.237, "highest_NQR_line_MHz": 0.185}, "H6": {"Vzz_1e21_V_per_m2": 3.01, "asymmetry": 0.14, "isotope": "2H", "quadrupole_coupling_size_MHz": 0.208, "highest_NQR_line_MHz": 0.163}, "C1": {"Vzz_1e21_V_per_m2": 3.74, "asymmetry": 0.34}, "C2": {"Vzz_1e21_V_per_m2": -3.05, "asymmetry": 0.98}, "C3": {"Vzz_1e21_V_per_m2": 3.13, "asymmetry": 0.72}, "C4": {"Vzz_1e21_V_per_m2": 3.35, "asymmetry": 0.42}, "O1": {"Vzz_1e21_V_per_m2": -12.2, "asymmetry": 0.5, "Vzz_axis": "at 89° to its shortest bond (to C)", "isotope": "17O", "quadrupole_coupling_size_MHz": 7.56, "highest_NQR_line_MHz": 2.17}, "O2": {"Vzz_1e21_V_per_m2": 11.6, "asymmetry": 0.26, "Vzz_axis": "towards a neighbouring C", "isotope": "17O", "quadrupole_coupling_size_MHz": 7.18, "highest_NQR_line_MHz": 2.13}, "O3": {"Vzz_1e21_V_per_m2": -11.0, "asymmetry": 0.88, "Vzz_axis": "at 87° to the line to its nearest atom, an H", "isotope": "17O", "quadrupole_coupling_size_MHz": 6.79, "highest_NQR_line_MHz": 1.83}, "O4": {"Vzz_1e21_V_per_m2": 11.2, "asymmetry": 0.54, "Vzz_axis": "towards a neighbouring C", "isotope": "17O", "quadrupole_coupling_size_MHz": 6.92, "highest_NQR_line_MHz": 1.98}, "O5": {"Vzz_1e21_V_per_m2": -14.1, "asymmetry": 0.51, "Vzz_axis": "at 90° to its shortest bond (to C)", "isotope": "17O", "quadrupole_coupling_size_MHz": 8.7, "highest_NQR_line_MHz": 2.49}, "O6": {"Vzz_1e21_V_per_m2": -12.7, "asymmetry": 0.71, "Vzz_axis": "at 85° to the line to its nearest atom, an H", "isotope": "17O", "quadrupole_coupling_size_MHz": 7.87, "highest_NQR_line_MHz": 2.18}}}, "structure": {"cell": {"a": 5.064, "b": 7.255, "c": 8.744, "alpha": 65.12, "beta": 76.65, "gamma": 75.45}, "sites": [["Fe", "1a", 0, 0, 0], ["H", "1b", 0, 0, 0.5], ["H", "1g", 0, 0.5, 0.5], ["H", "2i", 0.0998, 0.3822, 0.8551], ["H", "2i", 0.1837, 0.2981, 0.0358], ["H", "2i", 0.2339, 0.8301, 0.2807], ["H", "2i", 0.4635, 0.7833, 0.1375], ["C", "2i", 0.3287, 0.3173, 0.281], ["C", "2i", 0.365, 0.7973, 0.5667], ["C", "2i", 0.3693, 0.3327, 0.436], ["C", "2i", 0.3975, 0.818, 0.7201], ["O", "2i", 0.1408, 0.3794, 0.1929], ["O", "2i", 0.1829, 0.8749, 0.4664], ["O", "2i", 0.2024, 0.2607, 0.9362], ["O", "2i", 0.2269, 0.4152, 0.5374], ["O", "2i", 0.2648, 0.9172, 0.8067], ["O", "2i", 0.2624, 0.8084, 0.1744]], "relaxed_in": "r²SCAN+U+rVV10 (U = 2.5 eV on Fe)", "starting_structure": "a measured one from the Crystallography Open Database"}, "ground_state": {"method": "r²SCAN+U+rVV10", "program": "dft", "energy_above_hull_meV_per_atom": 195, "magnetic_order": "ferromagnetic", "kind_of_order_is_decided_in_this_method": false}, "notes_on_the_results": {"notes": ["By Löwdin's projections, O1's p orbital along the axis of Vzz holds 1.79 electrons, and the two across it 1.50 each on average; O5's p orbital along the axis of Vzz holds 1.84 electrons, and the two across it 1.52 each on average; O6's p orbital along the axis of Vzz holds 1.94 electrons, and the two across it 1.59 each on average. These counts move charge from anions to cations, so they compare only between sites with like neighbours, and to about 0.03 electron. In our tests such counts followed large changes of a gradient, but not always those of about 10%.", "Where the asymmetry is near 1, Vzz's sign and axis say little.", "The remaining notes are on the crystal's structure and ground state.", "Its volume ends 5% smaller than in the measured structure from which it began. The calculation leaves out thermal and zero-point expansion.", "The magnetic order is undecided, since the lowest states are too close to rank with confidence.", "The electrons with a U may settle in several states, and this is the lowest that a search found in this cell."]}, "run_times": {"this_property": ["r²SCAN+U+rVV10 single point with electric field gradients (31 atoms, 160 k-points, spin-polarised): 38 s on 16 vCPUs (AMD EPYC).", "r²SCAN+U+rVV10 single point (31 atoms, 160 k-points, spin-polarised): 62 s on 16 vCPUs (AMD EPYC).", "Together these used 27 vCPU-minutes."]}}